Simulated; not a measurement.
{"formula": "Na3UO4", "space_group": "P2/c", "property": "magnetic ordering temperature, exchange couplings and magnons", "method": {"name": "r²SCAN+U (U = 1 eV on uranium) fit to collinear orders' energies, with a classical Monte Carlo", "program": "The DFT code and UppASD 6.0.2", "known_error": "Our tests had too few crystals with such spins to give its error."}, "notes": ["These values belong to the calculated collinear order, which may well not be the real one, and another order would have others.", "The couplings are from the energies of collinear orders, with the relaxed crystal held. 17 runs were made, in cells of up to 32 atoms. The k-meshes have 24 to 48 points.", "The Curie–Weiss temperature is much rougher than an ordering temperature, and can have the wrong sign where couplings compete.", "With the same couplings, quantum spins S would have mean-field and Curie–Weiss temperatures (S + 1)/S times as large as these classical ones.", "With a U the couplings and magnons may still be too strong. Classical spins order too low, which can hide that in the temperature.", "The remaining notes are on the crystal's structure and ground state.", "The ground state's moments on uranium are the spins alone, without the orbital moments that spin–orbit coupling brings. The real moments on uranium, and their order, may be quite different, or they may vanish.", "In our tests on UO₂, CeO₂ and CeF₃, the gap in r²SCAN+U was about 1 to 3 eV too narrow (against the measured gaps in Chen and Kaltsoyannis, J. Phys. Chem. C 126, 11426, 2022; Lukens et al., Chemical Science, 2023; and Itoh et al., Journal of Luminescence, 2009).", "With spin–orbit coupling a gap in r²SCAN+U is usually too narrow, so it needn't be nearer the real one than the gap without.", "r²SCAN+U can choose the wrong magnetic order, or give one to a crystal that really has none."], "caution": "Some of these results are doubtful; see the notes after them.", "values": {"neel_temperature_K": null}, "structure": {"cell": {"a": 5.836, "b": 6.75, "c": 5.906, "beta": 110.49}, "sites": [["Na", "2e", 0, 0.0957, 0.25], ["Na", "2e", 0, 0.6327, 0.25], ["Na", "2f", 0.5, 0.8771, 0.25], ["U", "2f", 0.5, 0.3605, 0.25], ["O", "4g", 0.2689, 0.15, 0.0332], ["O", "4g", 0.2924, 0.4026, 0.5049]], "relaxed_in": "r²SCAN+U (U = 1 eV on uranium)", "starting_structure": "a calculated one from the Alexandria database"}, "ground_state": {"method": "r²SCAN+U", "program": "dft", "energy_above_hull_meV_per_atom": 6, "magnetic_order": "antiferromagnetic"}, "notes_on_the_results": {"notes": ["Because of the f moments of U, none of the figures below is given as a value.", "They are fitted to E = −Σ J e·e over pairs of unit vectors, so a positive J favours parallel spins. There are 7 couplings, out to 6.7 Å, which take in those of longer bonds. Of the couplings, 4 are too small to tell from none, and taken as none. The fit misses the energies by 0.02 meV per spin, where those energies span 4.7 meV per spin. The spins are U 1.0 μB, by the orders' net moments. Spin–orbit coupling is left out, and the functional describes the f moments of U badly, so what follows may be far from the truth. One of the orders lies 0.14 meV per spin below the calculated order.", "The chief couplings in meV, each with the first atom's number of such neighbours and how their spins lie: U–U −2.29 (2 at 3.50 Å, opposed), +0.04 (2 at 5.69 Å, opposed), −0.02 (2 at 6.69 Å, parallel).", "All of one atom's couplings add up to: U +4.45 meV. In such a sum each counts as positive where it favours this order. In the model, parallel spins lie 4.5 meV per spin above this order, with the structure held.", "Cooled in UppASD, the model ends in another collinear order, 0.12 meV per spin below this order. That gain is 5.1% of the cooled state's energy. In that state the U–U pairs at 5.69 Å that are opposed in this order have a mean cosine of +1.00, and the U–U pairs at 6.69 Å that are parallel in this order have a mean cosine of −1.00.", "In a classical Monte Carlo (UppASD) the cooled state orders at 4.0 K, against 18 K in mean field. That state isn't the collinear order that was calculated. In one direction its order has next to no stiffness, since its layers or chains are hardly coupled or since couplings cancel, and a lone layer or chain of such spins never quite orders. So the Monte Carlo's figure is only an estimate: the temperature at which the order spreads across the finite sample that was simulated, or across one of its layers. Whether and where the real crystal orders would depend on its anisotropy and on quantum fluctuations, which are left out. The Curie–Weiss temperature is −18 K for these classical spins.", "The remaining notes are on the crystal's structure and ground state.", "The crystal lies 6 meV per atom above another structure of this formula, one built by analogy with a form of Na₃NpO₄, in space group Fmmm."]}, "run_times": {"this_property": ["r²SCAN+U single point, 2 runs (16 atoms, 48 k-points, spin-polarised): 57 to 94 s each on 4 vCPUs (Intel Xeon).", "r²SCAN+U single point, 15 runs (32 atoms, 24 k-points, spin-polarised): 10 to 43 s each on 16 vCPUs, summing to 5.0 min.", "UppASD, classical Heisenberg Monte Carlo temperature scan with the model's ground state (2 spins and 6 couplings per cell, supercells of some thousands of spins): 29 s on 16 vCPUs (AMD EPYC).", "Together these used 98 vCPU-minutes."]}}